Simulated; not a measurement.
{"material": "amorphous W₆₂N₃₈", "nominal_atomic_percent": {"N": 38, "W": 62}, "how_its_cells_were_made": "The learned potential PET-MAD-S 1.6 cooled 6 melts of about 100 atoms (starting temperature 4000 to 4400 K) at 89 to 97 K/ps, with its pressure corrected to DFT's, to 45% of their starting temperature, and then to 300 K in a few ps. VASP, in r²SCAN at one k-point, without spin, then relaxed each glass's atoms and volume at 0 K. Springs keep nitrogen atoms from pairing while a cell is hot, so a real melt might lose that nitrogen as gas. So fast a quench leaves more disorder than a real glass has, and the composition may really crystallise or unmix.", "cell": "Number 6 of 6. One cell's values scatter about the glass's.", "atoms_in_the_cell": {"N": 38, "W": 62}, "structure": {"method": "A learned potential's quench, relaxed in r²SCAN by VASP.", "cubic_cell_side_angstrom": 10.894, "positions_angstrom": {"N": [[1.56, 7.96, 3.66], [1.97, 7.55, 7.92], [5.19, 8.44, 6.09], [10.81, 8.49, 9.76], [2.36, 10.3, 8.92], [9.26, 9.73, 4.64], [10.28, 3.53, 4.4], [9.26, 6.41, 10.65], [4.02, 4.53, 8.42], [4.56, 8.39, 8.61], [2.36, 7.01, 1.0], [0.25, 9.08, 1.62], [8.39, 2.09, 3.15], [4.78, 0.45, 10.86], [10.35, 6.04, 3.23], [3.01, 9.8, 1.19], [4.77, 9.69, 3.22], [0.15, 0.51, 0.02], [0.16, 3.05, 9.54], [6.52, 0.51, 2.09], [8.05, 2.04, 0.1], [9.88, 5.25, 8.46], [2.59, 9.9, 6.24], [10.18, 9.83, 7.39], [6.99, 5.18, 5.92], [5.56, 8.63, 0.06], [8.74, 6.84, 5.27], [6.3, 2.9, 7.85], [1.01, 1.14, 6.68], [6.6, 5.26, 9.65], [8.91, 3.26, 6.99], [8.01, 8.54, 9.87], [7.85, 4.61, 2.55], [3.06, 1.95, 8.94], [1.28, 3.89, 7.26], [2.12, 6.01, 5.59], [8.3, 9.28, 1.8], [8.44, 0.12, 9.27]], "W": [[8.79, 3.21, 1.5], [7.22, 3.33, 9.62], [4.22, 6.73, 5.58], [10.62, 2.43, 7.62], [2.67, 4.75, 3.9], [9.59, 8.39, 0.55], [7.21, 5.76, 3.93], [7.11, 7.4, 6.47], [0.16, 5.48, 4.96], [5.92, 8.31, 4.06], [0.66, 7.07, 2.01], [9.65, 1.51, 10.03], [4.67, 3.47, 2.32], [5.33, 4.2, 4.93], [3.62, 6.58, 8.48], [6.28, 7.35, 9.34], [6.62, 10.19, 10.09], [5.87, 5.14, 7.61], [8.26, 9.49, 8.01], [0.69, 2.51, 0.6], [8.95, 5.29, 6.7], [4.76, 6.21, 2.86], [3.77, 2.09, 4.73], [7.35, 10.45, 5.48], [5.73, 1.59, 6.34], [0.16, 9.49, 3.66], [6.1, 1.99, 0.74], [4.24, 7.04, 0.38], [10.06, 0.34, 5.87], [6.85, 7.81, 1.45], [8.37, 8.13, 3.62], [4.33, 10.17, 5.14], [3.09, 0.71, 7.34], [3.82, 9.67, 10.08], [4.58, 4.45, 10.36], [3.34, 2.17, 0.04], [0.22, 4.2, 2.57], [1.08, 2.86, 5.32], [5.62, 9.83, 7.66], [3.23, 8.49, 2.79], [4.33, 0.44, 2.14], [0.79, 5.91, 7.58], [10.06, 8.17, 6.12], [9.43, 7.18, 8.85], [6.63, 5.21, 0.89], [7.96, 1.51, 7.74], [2.43, 4.87, 1.16], [10.45, 1.59, 3.27], [2.1, 3.9, 9.27], [6.35, 1.73, 3.73], [1.33, 10.85, 1.47], [1.78, 0.31, 4.79], [3.21, 4.46, 6.58], [2.27, 2.23, 2.69], [9.06, 6.03, 1.66], [10.67, 4.91, 10.4], [0.97, 9.2, 8.27], [1.46, 7.08, 10.03], [8.64, 2.35, 5.21], [1.78, 8.15, 5.68], [8.3, 10.88, 3.03], [5.17, 1.54, 9.01]]}}, "density": {"method": "The volume that VASP's r²SCAN gave after the learned potential's quench.", "known_error": "Against 31 measured amorphous metals it was 3% high on average, and its root-mean-square error in a change was 9%.", "g_per_cm3": 15.3}, "resistivity": {"method": "Calculated by the Kubo–Greenwood formula, in r²SCAN without spin, by our plane-wave PAW DFT code, at 500 eV on a shifted 3×3×3 mesh. The formula's delta function is broadened to a half-width of 0.1 eV at 1/e of its height. The conductivity is averaged over the axes. The structure is VASP's relaxed one, with no thermal motion, so the temperature enters only by the Fermi function. Spin–orbit coupling, localisation beyond the cell, and a real sample's impurities, voids and surfaces are left out.", "known_error": "It narrowly missed our bar on 93 measured amorphous metals with under 40% of Mn, Fe and Co. It was about 10% low on average, and the root-mean-square error of the logarithm was 26% (32% among films), against 53% for one constant. By a split made afterwards, the 71 that are based on transition metals give 21% against 28%, with 83% of clearly different pairs in the right order, where our bar is 85%. All ten that measure over 300 µΩ cm came out at 0.4 to 0.7 of that. Only one of the 93 held nitrogen, and none was a boride or phosphide of an early transition metal.", "at_300_k_microohm_cm": 232.0, "at_other_broadenings_microohm_cm": {"0.05 eV": 257.0, "0.2 eV": 229.0, "0.4 eV": 210.0}, "notes_on_the_results": {"cautions": ["The ten checked alloys that were calculated at over 200 µΩ cm came out at 0.5 to 1.4 of their measured values, and mostly too low."]}}, "density_of_states": {"method": "Our sums over the same levels, in r²SCAN without spin, by our plane-wave PAW DFT code, each broadened by exp(−x²/s²) with s = 0.15 eV, and counting both spins.", "known_error": "It wasn't checked against measurements. A measured Sommerfeld coefficient is larger than the bare one, by the electrons' coupling to vibrations and spins.", "at_the_fermi_level_per_ev_and_atom": 0.41}, "run_times": ["r²SCAN ground state and Kubo–Greenwood sums in our DFT code (100 atoms): 152 s on 16 vCPUs (AMD EPYC)."]}